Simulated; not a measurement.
{"formula": "Ca2NiIrN2", "space_group": "P4_2/mnm", "property": "orbital make-up of the electronic states", "method": {"name": "r²SCAN, with Löwdin's projections of the states", "program": "our DFT code", "known_error": "In our tests on 61 crystals, our DFT code and VASP agreed within 0.05 eV on a centre and 1 point on a share nine times in ten, but another choice of orbitals often changes a share by 10 to 60% of itself, and typically moves a centre by 0.1 eV, or by 0.3 for an early metal's d and 0.7 for a metal's p."}, "notes": ["Our DFT code projects the states on free atoms' orbitals, made orthogonal by Löwdin's method, and our own script averages over energy, so counts and shares are approximate.", "A shell's centre is the mean energy of the middle 80% of its filled states, over all its element's atoms, and its marks are the means around their 10% and 90% points. Its count includes its share of the bonds, so a formally empty shell has one too.", "What a shell has below the lowest energy that is counted, as in the 2s bands of N, O and F, is left out, so its count can be short.", "Energies are from the Fermi level, and states are counted down to −12 eV. A shell may have gaps between its marks, so its centre is a mean and needn't be a level. Weight in a distant band can pull a mark far out, and the centre too.", "Densities of states are of both spins, and are converged to about 5%, except beside narrow peaks and in dips. Those at the Fermi level are averaged over about 0.1 eV, so beside a steep edge they take in its tail.", "The rest of the states lies in shells that aren't named, such as most elements' outer s, or in no orbital, as between the atoms. Most metals' empty p shells aren't projected on, so their neighbours' counts and shares take in part of that weight.", "The empty d shell of Ca is projected on for the shares, and not for the counts.", "The d shell of Ca is wide enough to take in part of the neighbours' states, so its weight at the Fermi level can be too high.", "These states are calculated without spin–orbit coupling, which would split Ir 5d."], "structure": {"cell": {"a": 5.11, "c": 7.164}, "sites": [["Ca", "4d", 0, 0.5, 0.25], ["Ni", "2a", 0, 0, 0], ["Ir", "2b", 0, 0, 0.5], ["N", "4f", 0.2416, 0.2416, 0]], "relaxed_in": "r²SCAN", "starting_structure": "a calculated one, made by putting other elements into a structure from the Materials Project or the Crystallography Open Database and relaxing it with the learned potential PET-OMat"}, "values": {"filled_shells": {"Ni 3d": {"electrons_per_atom": 8.7, "centre_eV": -2.1, "lower_mark_eV": -4.8, "upper_mark_eV": -1.1}, "Ir 5d": {"electrons_per_atom": 7.7, "centre_eV": -3.09, "lower_mark_eV": -6.1, "upper_mark_eV": -1.2}, "N 2p": {"electrons_per_atom": 4.4, "centre_eV": -4.89, "lower_mark_eV": -7.1, "upper_mark_eV": -2.1}}, "states_at_the_fermi_level_per_eV_per_atom": 0.38, "mean_states_per_eV_per_atom_in_ranges_from_the_fermi_level": {"−1.5 to 0 eV": 0.5, "−0.3 to 0 eV": 0.4, "0 to 0.3 eV": 0.35, "0 to 1.5 eV": 0.35}, "shares_at_the_fermi_level_percent": {"Ir 5d": 36, "N 2p": 26, "Ca 3d": 17, "Ni 3d": 14, "the rest": 8}, "states_at_the_fermi_level_per_eV_per_atom_of_its_element": {"Ca 3d": 0.19, "Ni 3d": 0.32, "Ir 5d": 0.82, "N 2p": 0.29}}, "ground_state": {"method": "r²SCAN", "program": "our DFT code", "energy_above_hull_meV_per_atom": 0, "magnetic_order": "none"}, "notes_on_the_results": {"notes": ["Within 1.5 eV of the Fermi level the density of states, per eV and atom and averaged over about 0.1 eV, is highest (0.96) at −1.20 eV. It stays above half of that from −2.83 to −0.88 eV, which reaches beyond those 1.5 eV. Within 1.5 eV of the Fermi level it is lowest (0.050) at −0.65 eV."]}, "run_times": {"this_property": ["Our DFT code, r²SCAN single point with density of states, 2 runs (12 atoms, 245 k-points, 1,521-point k-mesh for the density of states): 14 to 17 s each on 16 vCPUs (AMD EPYC).", "Of these, the runs added for the analysis of the shells (methods run: r²SCAN) used 3.7 vCPU-minutes.", "Of these, the runs added for the analysis of the Fermi level (methods run: r²SCAN) used 4.5 vCPU-minutes.", "A calculation may also rest on runs that weren't added for it."]}}